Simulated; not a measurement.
{"formula": "NaTl2CuF8", "space_group": "P-1", "property": "relaxed structure and formation energy", "method": {"name": "r²SCAN+U (U = 3 eV on Cu)", "program": "our DFT code", "known_error": "On oxides, oxysalts and halides of mono- and divalent Cu in our tests, each left out of the fit of its elements' energies, it missed measured formation enthalpies by 0.02 eV per atom on average. Its competing phases and elements may have used any of our builds. Put on one zero, their energies agreed within 0.13 meV per atom in nine of ten, but about one magnetic run in fifty ended in another state."}, "notes": ["The values with spin–orbit coupling rest on a further run, with no atom moved and the spins started along c. All the others leave it out. In our tests on six compounds, our DFT code and VASP differed by 0.01 eV per atom on average in the coupling's effect on the formation energy.", "The hull is built from a list of measured and predicted phases of these elements, in the same method. Most of those were relaxed by a learned potential and then loosely by DFT, which in a few left the potential's cell as it was.", "The energies of the metals with a U, and of O₂, F₂ and Cl₂, each have a shift that is fitted to measured formation enthalpies.", "The states at the Fermi level are averaged over about 0.1 eV.", "A label such as F1 counts that element's sites, in the structure's order.", "The formation energy is relative to bcc Na, hcp Tl, Cu's fitted energy and F₂'s fitted energy.", "Our list of phases has no other structure of this formula, so none was compared.", "r²SCAN+U can choose the wrong magnetic order, or give one to a crystal that really has none."], "caution": "Some of these results are doubtful; see the notes after them.", "values": {"formation_energy_eV_per_atom": -2.101, "energy_above_hull_meV_per_atom": 72, "band_gap_eV": 0.0, "states_at_fermi_level_per_eV_per_atom": 0.11, "unenhanced_sommerfeld_coefficient_mJ_per_K2_per_mol_of_atoms": 0.26, "density_g_per_cm3": 6.49, "volume_Å3_per_atom": 13.79, "magnetic_order": "antiferromagnetic", "kind_of_order_is_decided_in_this_method": true, "net_moment_μB_per_formula_unit": 0.0, "formation_energy_with_spin_orbit_eV_per_atom": -2.076, "band_gap_with_spin_orbit_eV": 0.0, "states_at_fermi_level_with_spin_orbit_per_eV_per_atom": 0.11, "dimensions_of_bonding": 3, "is_polar": false, "nearest_neighbours_Å": {"Cu–F": 1.87, "Na–F": 2.2, "Tl–F": 2.26}, "neighbours": {"Na": "8 F at 2.20 to 2.81 Å", "Tl": "7 F at 2.26 to 2.39 Å", "Cu": "6 F (2 at 1.87, 2 at 1.97 and 2 at 2.72 Å) [CuF₄ square, angles 87 to 93°; 2 more F at 3.00 Å]", "F1": "2 Tl at 2.26 and 2.27 Å (132° apart), 1 Na at 2.54 Å and 1 Cu at 2.72 Å", "F2": "1 Cu at 1.87 Å, 1 Tl at 2.32 Å and 1 Na at 2.34 Å", "F3": "1 Cu at 1.97 Å and 2 Tl at 2.38 and 2.39 Å", "F4": "2 Na at 2.20 and 2.81 Å and 2 Tl at 2.26 and 2.30 Å"}, "shortest_distances_of_other_pairs_Å": {"Na–Tl": 3.62, "Tl–Cu": 3.69, "Na–Cu": 3.73, "Tl–Tl": 3.73}, "lowest_mixture_of_other_formulas": [{"formula": "NaTlF4", "space_group": "P4/mmm", "share_of_atoms": 0.5, "formation_energy_eV_per_atom": -2.391, "structure_is_by_analogy": true}, {"formula": "CuF2", "space_group": "P2_1/c", "share_of_atoms": 0.25, "formation_energy_eV_per_atom": -1.878, "structure_is_from": "the Materials Project"}, {"formula": "TlF2", "space_group": "C2/c", "share_of_atoms": 0.25, "formation_energy_eV_per_atom": -2.032, "structure_is_from": "OQMD"}], "energy_above_that_mixture_meV_per_atom": 72}, "structure": {"cell": {"a": 4.142, "b": 5.371, "c": 7.465, "alpha": 86.72, "beta": 88.73, "gamma": 86.77}, "sites": [["Na", "1a", 0, 0, 0], ["Tl", "2i", 0.4343, 0.4931, 0.2485], ["Cu", "1b", 0, 0, 0.5], ["F", "2i", 0.0807, 0.3357, 0.7516], ["F", "2i", 0.1175, 0.1507, 0.2775], ["F", "2i", 0.3681, 0.7523, 0.4977], ["F", "2i", 0.4302, 0.7406, 0.9867]], "relaxed_in": "r²SCAN+U (U = 3 eV on Cu)", "before_relaxation": {"source": "a calculated one from the Alexandria database", "space_group": "P-1", "cell": {"a": 4.212, "b": 5.512, "c": 7.506, "alpha": 86.74, "beta": 88.81, "gamma": 87.41}, "sites": [["Na", "1a", 0, 0, 0], ["Tl", "2i", 0.4309, 0.4916, 0.2487], ["Cu", "1b", 0, 0, 0.5], ["F", "2i", 0.0833, 0.3424, 0.762], ["F", "2i", 0.1314, 0.1515, 0.2769], ["F", "2i", 0.3586, 0.7376, 0.4967], ["F", "2i", 0.4226, 0.7377, 0.9872]]}}, "notes_on_the_results": {"notes": ["DFT reaches this structure both by itself and after a learned potential has taken the relaxation's first steps. No distortion of lower symmetry was looked for, except any that an order of spins or orbitals brings, so the crystal may be unstable against one.", "Through its 8 F, Na shares edges with 2 Na, 6 Tl and 2 Cu, and corners with 2 Tl. Through its 7 F, Tl shares edges with 3 Na, 2 Tl and 1 Cu, and corners with 1 Na, 2 Tl and 3 Cu. Through its 6 F, Cu shares edges with 2 Na and 2 Tl, and corners with 6 Tl.", "Occupations of the d shells' natural orbitals, out of 1 for each spin, with U = 3 eV on Cu: Cu, majority 1.00 × 2, 0.99 × 2, 0.98 and minority 1.00 × 2, 0.99, 0.98, 0.26.", "The electrons with a U may settle in several states, and this is the lowest that a search found in this cell.", "Its Fermi level lies about 1.4 eV above a gap of about 1.6 eV, with 2 electrons between them for every 24 atoms.", "The crystal comes out as a metal with its U, which suits insulators: a U favours moments, and an order of charges or orbitals that would open a gap can be missed."]}, "run_times": {"relaxation_and_ground_state": ["The learned potential PET-MAD, first guess at the structure, which DFT may not use (12 atoms): 19 s on 4 vCPUs (Intel Xeon).", "Our DFT code, r²SCAN+U single point, 7 runs: from 13 s (12 atoms, 60 k-points, spin-polarised) to 30 s (24 atoms, 18 k-points, spin-polarised, light settings) on 4 vCPUs (Intel Xeon), summing to 2.5 min.", "Our DFT code, r²SCAN+U single point, 14 runs (spin-polarised): from 7 s (24 atoms, 60 k-points, light settings) to 2.8 min (24 atoms, 288 k-points) on 16 vCPUs, summing to 7.1 min.", "Our DFT code, r²SCAN+U search for the lowest filling of the orbitals, 3 runs (spin-polarised, light settings): from 20 s to 83 s (both of those: 12 atoms, 18 k-points) on 4 vCPUs (Intel Xeon), summing to 2.6 min.", "Our DFT code, r²SCAN+U relaxation, 3 runs (12 atoms, spin-polarised): from 19 s (90 k-points, 6 steps) to 2.3 min (240 k-points, 15 steps) on 16 vCPUs (Intel Xeon), summing to 3.6 min.", "Our DFT code, r²SCAN+U single point with band energies (24 atoms, 288 k-points, bands at 370 k-points, spin-polarised): 2.6 min on 16 vCPUs (Intel Xeon).", "Our DFT code, r²SCAN+U single point with density of states (24 atoms, 75 k-points, 600-point k-mesh for the density of states, spin-polarised): 48 s on 16 vCPUs (Intel Xeon).", "Our DFT code, r²SCAN+U+SOC single point with density of states (24 atoms, 75 k-points, 600-point k-mesh for the density of states): 4.3 min on 16 vCPUs (Intel Xeon).", "Together these used 5.3 vCPU-hours."]}}